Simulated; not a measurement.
{"material": "amorphous SiO₂/largely crystalline HfO₂ with an oxide layer of 50% Nb and 50% Sc", "family": "dipole layers between amorphous silica and largely crystalline hafnia", "design": {"dopant": "Sc", "codopant": "Nb", "share": 50}, "added_cations_1e14_per_cm2": {"Nb": 3.63, "Sc": 3.63}, "method": "Learned potentials made this structure. NEP89 quenched the two films, and PET-MAD relaxed them, and then, with every mass set to 25 u, melted the middle of the stack at 5000 K, held it at 3200 K for 4.5 ps, cooled it to 1400 K in 9 ps and then to 100 K, and relaxed it. r²SCAN at 500 eV (PAW, Γ point, dipole correction) then relaxed it for up to 12 steps, towards 0.12 eV/Å. Atoms tagged 0 stayed where the potentials put them, and those tagged 2 moved as one body. The undoped stacks' and crystalline oxides' values were calculated beforehand in the DFT code, with the same PAW files. A threshold shift is the vacuum step of a blank, which is the same stack with a layer of HfO₂, less this stack's.", "check_against_measurements": "This method missed its check: for six elements, differences between mean shifts were 0.32 V off, where 0.25 was allowed and predicting no change gives 0.44. That supports a large change's direction, and not its size. The other quantities are unchecked. No measured shift was compared for Nb. Measured with Sc alone, in other stacks: −0.05 V for a whole film of its oxide, with fixed charge taken out (Adachi et al., ECS Transactions 11(4), 157, 2007).", "limits": "There is no silicon channel, gate metal or fixed charge, and the layer was put at the interface by hand. The potentials have no explicit long-range electrostatics. PET-MAD's energies favour large dipoles more than r²SCAN's do, so it probably exaggerates differences between layers. The slab's free faces can set its gap. The melt's height is fixed by an assumed volume for each oxide, which the added thickness mostly repeats.", "note": "This is one small glass. Its step scatters from glass to glass by 0.6 to 1.2 V, depending on the layer, so only the mean of many is a prediction. A state's shares are as the DFT code divides it among the atoms, and another division would give other shares.", "zero_of_the_shifts": "The blank only adds HfO₂ to HfO₂, which should shift nothing, yet its vacuum step lies 0.26 ± 0.05 V from that of the stack with no layer, for an unknown cause. So the zero of these shifts is unsure by about that much, and those from the blank were mostly more negative than the measured ones. This layer's mean shift is negative from the blank and positive from the stack with no layer, so the calculation doesn't show which way it moves a threshold.", "threshold_shift_of_all_cells_V": {"mean": -0.1, "standard_error": 0.065, "cells": 128, "mean_from_the_stack_with_no_layer": 0.164}, "r2SCAN": {"vacuum_step_hafnia_less_silica_eV": -0.784, "slab_gap_eV": 2.703, "highest_filled_state_shares": {"Si": 0.0, "O": 0.95, "Hf": 0.05, "Sc": 0.0, "Nb": 0.0}, "lowest_empty_state_shares": {"Si": 0.02, "O": 0.33, "Hf": 0.0, "Sc": 0.0, "Nb": 0.64}, "threshold_shift_V": -1.617, "largest_force_left_eV_per_angstrom": 0.126, "dopants": {"Nb": {"effective_coordination_number": 4.46, "oxygen_bond_angstrom": 1.907, "share_of_its_oxygens_on_Si": 0.39, "share_of_its_oxygens_on_Hf": 0.44}, "Sc": {"effective_coordination_number": 5.51, "oxygen_bond_angstrom": 2.118, "share_of_its_oxygens_on_Si": 0.11, "share_of_its_oxygens_on_Hf": 0.72}}, "Si_O_Si_bridges": 42, "oxygens_on_one_Si": 12, "O_O_bonds": 0}, "structure_from_the_learned_potentials": {"cell_angstrom": [10.5, 10.5, 29.0], "elements": "Si O O O O O Si Si Si O O Si O O O O Si O Si O O Si Si O O O Si O O Si O O Si Si O Si O Si O O Si Si Si O O O O O Si O O O O O O O O O Si O O O Si O Si O Si O O O Si O Hf Hf Hf O O O O O O O O O O O O Hf Hf Hf O O Hf Hf Hf O Hf Hf O Hf Hf O O O O O Hf O O O Hf Hf O Hf O O O Hf O Hf O O O O O O O O Hf O O O O O O Hf Hf Hf O Hf O O O O O Sc Sc O O O O O O O O O Nb Sc Sc O O Nb Nb O Nb O O O", "tags": "111000101110100101011000000101000111100011001001010100101011011010010101222211222112211111121122212121211122111121112212211112222212212122211122111111111111111111111111", "positions_angstrom": [[1.872, 8.134, 11.036], [8.462, 6.038, 12.467], [4.082, 0.637, 9.458], [1.648, 9.165, 5.5], [3.771, 7.743, 5.122], [7.476, 1.032, 5.763], [1.454, 4.62, 13.402], [8.667, 5.42, 8.176], [7.856, 5.494, 11.038], [0.692, 9.36, 14.739], [3.418, 5.182, 11.04], [5.131, 8.196, 5.909], [7.04, 2.044, 12.743], [7.151, 5.95, 8.056], [3.136, 3.356, 7.065], [8.921, 5.465, 9.8], [9.757, 3.975, 6.154], [1.021, 4.49, 11.804], [4.71, 3.02, 7.037], [7.276, 3.985, 11.063], [1.759, 4.362, 9.22], [0.182, 9.459, 6.116], [2.316, 7.725, 5.818], [6.136, 0.165, 7.785], [9.752, 8.157, 5.779], [8.655, 4.036, 7.342], [6.038, 0.501, 6.226], [10.144, 0.744, 12.759], [9.465, 2.635, 5.348], [1.816, 5.196, 10.582], [4.958, 1.707, 6.099], [1.26, 6.576, 5.399], [10.224, 6.617, 5.964], [3.204, 0.125, 10.695], [5.436, 2.824, 14.774], [6.447, 2.646, 11.394], [9.292, 9.771, 16.831], [5.891, 5.716, 7.067], [1.317, 1.88, 8.367], [0.708, 3.971, 6.871], [5.523, 1.206, 8.984], [4.14, 4.365, 12.296], [0.189, 0.71, 8.526], [9.818, 6.382, 7.535], [3.031, 4.082, 13.42], [0.458, 9.828, 7.692], [9.933, 0.17, 5.4], [6.51, 1.491, 10.244], [9.016, 1.282, 6.116], [0.713, 3.57, 14.399], [6.062, 6.858, 5.893], [10.311, 0.357, 10.055], [9.345, 1.273, 7.737], [4.539, 5.926, 7.959], [2.486, 9.285, 10.065], [2.402, 7.455, 7.428], [0.743, 9.022, 11.836], [9.585, 5.311, 5.226], [0.478, 0.179, 11.539], [9.464, 7.189, 15.696], [4.741, 8.423, 7.48], [1.941, 0.931, 11.332], [6.465, 1.695, 14.216], [5.104, 2.772, 8.582], [4.796, 9.737, 13.256], [5.697, 9.625, 5.403], [1.774, 3.389, 7.936], [1.381, 6.754, 10.329], [5.662, 4.224, 6.468], [5.582, 8.438, 12.541], [3.788, 7.325, 8.235], [4.223, 10.46, 11.927], [4.408, 4.448, 23.438], [7.908, 9.7, 23.456], [6.158, 1.784, 22.341], [7.908, 0.668, 22.064], [2.597, 7.374, 20.176], [7.786, 1.636, 15.143], [6.16, 8.406, 23.826], [4.409, 3.195, 21.853], [7.912, 8.45, 21.871], [0.827, 2.23, 18.204], [4.314, 10.37, 18.351], [6.156, 5.595, 23.871], [6.155, 0.349, 23.877], [5.169, 2.329, 17.645], [6.442, 1.845, 20.148], [2.063, 8.03, 14.179], [4.352, 8.707, 19.739], [6.112, 5.94, 18.521], [6.192, 7.252, 20.206], [4.408, 0.668, 22.056], [9.572, 5.9, 18.375], [0.898, 3.465, 19.828], [4.408, 9.702, 23.453], [0.908, 0.669, 22.057], [0.908, 4.449, 23.444], [7.756, 3.345, 19.735], [4.41, 8.447, 21.87], [6.137, 0.803, 18.43], [7.907, 4.448, 23.442], [6.582, 6.502, 10.741], [2.658, 0.352, 23.874], [8.174, 9.428, 14.469], [8.032, 1.88, 18.03], [0.602, 7.313, 18.154], [2.66, 7.038, 22.35], [9.655, 3.156, 23.817], [9.576, 4.532, 19.796], [2.566, 9.86, 20.003], [4.271, 3.367, 16.296], [0.978, 8.563, 19.792], [9.661, 8.408, 23.827], [7.906, 8.495, 19.833], [6.917, 7.122, 15.141], [2.495, 2.099, 20.135], [7.909, 5.923, 22.058], [9.657, 1.786, 22.345], [2.478, 4.562, 16.168], [9.66, 7.039, 22.352], [2.66, 5.596, 23.871], [6.643, 9.852, 16.956], [9.502, 9.765, 19.581], [9.617, 7.21, 20.199], [1.708, 4.9, 18.79], [2.659, 3.156, 23.809], [0.904, 3.196, 21.86], [9.659, 0.351, 23.878], [2.658, 1.785, 22.34], [7.908, 3.196, 21.856], [1.259, 6.168, 13.783], [9.658, 5.596, 23.872], [0.91, 5.921, 22.057], [4.458, 7.336, 18.292], [0.909, 8.446, 21.87], [9.808, 0.826, 18.32], [0.908, 9.703, 23.452], [6.159, 7.038, 22.35], [6.157, 3.154, 23.81], [2.618, 0.886, 18.573], [2.681, 2.045, 16.614], [4.721, 5.063, 17.286], [4.41, 5.921, 22.053], [2.658, 8.408, 23.824], [10.208, 4.399, 16.962], [9.609, 0.387, 14.61], [8.463, 3.163, 16.381], [6.274, 4.625, 19.909], [7.795, 4.664, 17.854], [10.128, 1.807, 16.102], [1.091, 10.081, 18.011], [3.687, 9.17, 14.24], [8.198, 4.572, 14.931], [7.885, 7.29, 18.096], [2.228, 7.522, 16.084], [6.309, 9.705, 19.733], [1.094, 3.258, 16.301], [0.52, 8.605, 16.602], [2.836, 6.169, 17.616], [2.962, 7.684, 12.18], [9.685, 1.971, 20.132], [7.786, 8.736, 16.091], [8.381, 6.258, 14.42], [5.727, 0.252, 14.074], [4.938, 7.036, 11.496], [5.106, 5.59, 12.774], [4.101, 7.483, 9.832], [4.89, 3.082, 11.701]]}, "structure_after_r2SCAN": {"cell_angstrom": [10.5, 10.5, 29.0], "elements": "Si O O O O O Si Si Si O O Si O O O O Si O Si O O Si Si O O O Si O O Si O O Si Si O Si O Si O O Si Si Si O O O O O Si O O O O O O O O O Si O O O Si O Si O Si O O O Si O Hf Hf Hf O O O O O O O O O O O O Hf Hf Hf O O Hf Hf Hf O Hf Hf O Hf Hf O O O O O Hf O O O Hf Hf O Hf O O O Hf O Hf O O O O O O O O Hf O O O O O O Hf Hf Hf O Hf O O O O O Sc Sc O O O O O O O O O Nb Sc Sc O O Nb Nb O Nb O O O", "tags": "111000101110100101011000000101000111100011001001010100101011011010010101222211222112211111121122212121211122111121112212211112222212212122211122111111111111111111111111", "positions_angstrom": [[1.871, 8.026, 11.033], [8.529, 5.762, 12.453], [4.089, 0.614, 9.512], [1.648, 9.165, 5.5], [3.771, 7.743, 5.122], [7.476, 1.032, 5.763], [1.518, 4.256, 13.354], [8.667, 5.42, 8.176], [7.91, 5.286, 11.026], [0.813, 8.853, 14.705], [3.429, 5.042, 11.043], [5.131, 8.196, 5.909], [7.055, 1.861, 12.747], [7.151, 5.95, 8.056], [3.136, 3.356, 7.065], [8.95, 5.396, 9.782], [9.757, 3.975, 6.154], [1.032, 4.267, 11.764], [4.71, 3.02, 7.037], [7.443, 3.746, 11.024], [1.77, 4.341, 9.206], [0.182, 9.459, 6.116], [2.316, 7.725, 5.818], [6.136, 0.165, 7.785], [9.752, 8.157, 5.779], [8.655, 4.036, 7.342], [6.038, 0.501, 6.226], [10.155, 0.516, 12.782], [9.465, 2.635, 5.348], [1.815, 5.083, 10.608], [4.958, 1.707, 6.099], [1.26, 6.576, 5.399], [10.224, 6.617, 5.964], [3.227, -0.003, 10.721], [5.622, 2.355, 14.991], [6.535, 2.477, 11.382], [9.374, 9.253, 16.74], [5.891, 5.716, 7.067], [1.317, 1.88, 8.367], [0.708, 3.971, 6.871], [5.51, 1.184, 8.983], [4.162, 4.161, 12.261], [0.189, 0.71, 8.526], [9.818, 6.382, 7.535], [3.062, 3.656, 13.299], [0.458, 9.828, 7.692], [9.933, 0.17, 5.4], [6.556, 1.363, 10.202], [9.016, 1.282, 6.116], [0.748, 3.201, 14.311], [6.062, 6.858, 5.893], [10.304, 0.363, 10.047], [9.345, 1.273, 7.737], [4.539, 5.926, 7.959], [2.536, 9.161, 10.058], [2.402, 7.455, 7.428], [0.669, 8.895, 11.688], [9.585, 5.311, 5.226], [0.473, 0.05, 11.509], [9.55, 6.677, 15.647], [4.741, 8.423, 7.48], [1.953, 0.78, 11.354], [6.602, 1.325, 14.199], [5.104, 2.772, 8.582], [4.845, 9.464, 13.222], [5.697, 9.625, 5.403], [1.774, 3.389, 7.936], [1.379, 6.629, 10.363], [5.662, 4.224, 6.468], [5.623, 8.21, 12.452], [3.788, 7.325, 8.235], [4.219, 10.268, 11.965], [4.516, 3.78, 23.36], [8.016, 9.032, 23.378], [6.265, 1.115, 22.263], [8.015, 0.0, 21.986], [2.711, 6.746, 20.048], [7.955, 1.15, 15.04], [6.267, 7.738, 23.747], [4.516, 2.527, 21.775], [8.019, 7.781, 21.793], [0.959, 1.665, 18.104], [4.423, 9.589, 18.266], [6.263, 4.927, 23.792], [6.262, -0.319, 23.799], [4.712, 1.527, 17.867], [6.536, 1.232, 20.071], [2.275, 7.629, 14.253], [4.459, 8.045, 19.666], [6.238, 5.32, 18.484], [6.302, 6.644, 20.136], [4.516, -0.001, 21.978], [9.666, 5.32, 18.337], [1.035, 2.836, 19.757], [4.515, 9.034, 23.375], [1.015, 0.001, 21.979], [1.015, 3.781, 23.365], [7.889, 2.713, 19.68], [4.518, 7.779, 21.791], [6.156, 0.19, 18.396], [8.014, 3.779, 23.363], [6.569, 6.205, 10.754], [2.765, -0.316, 23.796], [8.251, 8.888, 14.392], [8.082, 1.312, 17.937], [0.708, 6.714, 18.09], [2.767, 6.37, 22.272], [9.762, 2.488, 23.738], [9.706, 3.889, 19.701], [2.684, 9.252, 19.909], [4.275, 2.752, 16.388], [1.111, 7.996, 19.721], [9.768, 7.74, 23.748], [8.029, 7.887, 19.771], [6.973, 6.607, 15.152], [2.586, 1.427, 20.062], [8.016, 5.255, 21.98], [9.765, 1.118, 22.267], [2.594, 3.998, 16.161], [9.767, 6.371, 22.273], [2.767, 4.928, 23.793], [6.714, 9.404, 16.815], [9.625, 9.134, 19.47], [9.698, 6.563, 20.123], [1.899, 4.282, 18.814], [2.767, 2.488, 23.731], [1.011, 2.528, 21.781], [9.766, -0.317, 23.8], [2.766, 1.117, 22.261], [8.015, 2.528, 21.778], [1.467, 5.791, 13.79], [9.765, 4.928, 23.793], [1.017, 5.252, 21.979], [4.601, 6.697, 18.209], [1.016, 7.778, 21.791], [9.929, 0.252, 18.246], [1.015, 9.034, 23.374], [6.266, 6.37, 22.271], [6.264, 2.486, 23.732], [2.826, 0.314, 18.449], [2.647, 1.429, 16.335], [4.829, 4.36, 17.378], [4.517, 5.253, 21.974], [2.766, 7.74, 23.745], [10.322, 3.852, 16.921], [9.683, -0.125, 14.574], [8.572, 2.664, 16.327], [6.438, 4.013, 19.876], [7.9, 4.09, 17.782], [10.218, 1.289, 16.019], [1.195, 9.523, 17.928], [3.835, 8.864, 14.287], [8.28, 4.071, 14.867], [7.988, 6.73, 18.018], [2.387, 7.051, 16.126], [6.45, 9.109, 19.621], [1.165, 2.693, 16.163], [0.592, 8.047, 16.57], [2.924, 5.603, 17.656], [2.959, 7.552, 12.167], [9.782, 1.321, 20.043], [7.845, 8.237, 16.023], [8.443, 5.776, 14.402], [5.874, -0.09, 13.983], [4.937, 6.81, 11.461], [5.038, 5.408, 12.823], [4.13, 7.39, 9.833], [4.992, 2.963, 11.616]]}, "run_times": ["melt and quench of 2 cells with the learned potential PET-MAD, 64 runs (168 atoms): 2,104 to 5,550 s each on 4 vCPUs (AMD EPYC, Intel Xeon).", "r²SCAN relaxation, 128 runs (168 atoms): 101 to 1,248 s each on 16 vCPUs (AMD EPYC, Intel Xeon).", "HSE06 single point, 4 runs (168 atoms): 422 to 907 s each on 16 vCPUs (AMD EPYC, Intel Xeon)."]}